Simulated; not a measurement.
{"material": "Im-3m Li(100) on Fd-3m HfW₂(100)", "family": "joints between two conductors", "design": {"substrate": "HfW2", "film": "Li", "fit": 1}, "method": "One abrupt interface between two stoichiometric slabs in vacuum, at 0 K, with the film strained to the substrate. Indices are on the axes of each space group's standard setting. Each crystal was relaxed beforehand in r²SCAN+rVV10 in VASP. The learned potential PET-MAD ranked its faces and endings, and with D3 chose the arrangement, and but for magnetic metals and some other magnets set the film's thinning and inner displacements and each slab's far face, which DFT holds as they are. r²SCAN+rVV10 in our DFT code (PAW, 480 eV, dipole correction) relaxed up to 6 Å on each side of the interface, and the same atoms of each slab alone, for up to three pairs of endings. The values are those of the pair with the highest work of separation less the cost of its two cuts, which is the potential's less what the bare slabs gain in DFT.", "check_against_measurements": {"summary": "The works were compared with published values for 30 pairs. The 6 pairs of solid elements, whose values rest on estimated surface energies, were 0.27 J/m² off (root mean square), but the 24 of a metal on a carbide, nitride or boride, mostly measured as liquid drops and then raised by 28% (the median by which the solid metals' calculated surface energies exceed their liquids' measured surface tensions), were 1.3 J/m² too high on average, and their differences hardly beat predicting none (1.15 against 1.26 J/m²). The work functions of 41 faces, nearly all of elements, were 0.31 eV off, and 0.11 eV too low on average. Works between other compounds, and the distance, are unchecked. About a fifth of the library was added after this comparison: most of its magnets, ordered alloys and semimetals, every crystal of over 24 atoms, and those with Pr, Nd or a noble gas.", "properties": {"work of separation": {"bar": "missed, with an error in a change of 1.18 J/m², against a bar of 0.45 and 1.44 for predicting no change", "least_change_taken_as_resolved": "1.45 J/m²"}, "contact potential": {"bar": "missed, with an error in a change of 0.41 eV, against a bar of 0.30 and 0.82 for predicting no change", "least_change_taken_as_resolved": "0.45 eV"}}}, "warnings": ["Nothing tests how far the two crystals would react in time, or whether this interface could be grown. Other faces, endings or oxygen contents can give very different values."], "caution": "Some of these results are doubtful; see the notes after them.", "substrate": {"formula": "HfW2", "space_group": "Fd-3m", "lattice_lengths_A": [7.558, 7.558, 7.558], "face": "(100)", "cells_in_the_ending": 1, "outer_planes_before_relaxing": "W₂, Hf at 0.9 Å, W₂ at 1.9 Å, Hf at 2.8 Å", "on_the_relaxed_bare_face": "each element's outermost atom lies at a depth of 0.0 Å for W and 0.8 Å for Hf", "bare_work_function_eV": 4.15}, "film": {"formula": "Li", "space_group": "Im-3m", "lattice_lengths_A": [3.474, 3.474, 3.474], "face": "(100)", "cells_in_the_ending": 1, "outer_planes_before_relaxing": "Li, Li at 1.7 Å", "note": "The lattice lengths are the unstrained crystal's, and the bare levels the strained film's.", "bare_work_function_eV": 3.08}, "fit": "5 cells of Li(100) on 2 of HfW₂(100), with [012] along [001], in 57.1 Å² and 77 atoms; the film is strained by −2.7% and −2.7% in the plane and +5.5% along its normal", "values": {"work_of_separation_J_per_m2": 2.54, "shortest_distance_across_A": 2.76, "contact_potential_eV": -1.07}, "standard_errors": {}, "definitions": {"work_of_separation_J_per_m2": "The energy to part the interface into two relaxed slabs, with the film still strained.", "shortest_distance_across_A": "The shortest distance between an atom of the substrate and one of the film.", "contact_potential_eV": "The film's work function less the substrate's, on the bare faces that join."}, "search": ["the learned potential PET-MAD, with D3's dispersion, relaxed 32 placings of 2 pairs of endings, and has a work of separation of 2.58 J/m² for this one", "HfW₂ ends, before relaxing and in one cell of its face, in W₂, Hf at 0.9 Å, W₂ at 1.9 Å, Hf at 2.8 Å"], "other_endings": ["in the same DFT with HfW₂ ending in Hf, W₂ at 0.9 Å, Hf at 1.9 Å, W₂ at 2.8 Å, which ranks 0.42 J/m² behind: contact potential −0.82 eV and work of separation 2.10 J/m², with a bare work function of 3.90 eV for HfW₂ and Li–W nearest across (its joined cell's furthest atom, of Li, moved 1.57 Å; less sure, for a rearranged joined cell)"], "bonding": "shortest distance across 2.76 Å (Li–W, the film's atom first); contacts within 1.17 times their covalent radii and 0.7 Å of both atoms' shortest: Li–W 42.0 per nm² at 2.76–3.16 Å, Li–Hf 14.0 per nm² at 3.08–3.43 Å", "structure": {"cell_A": [[5.344, 5.344, 0.0], [-5.344, 5.344, 0.0], [0.0, 0.0, 38.4]], "symbols": "Hf W W Hf W W Hf W W Hf W W Hf W W Hf W W Hf W W Hf W W Hf W W Hf W W Hf W W Hf W W Hf W W Hf W W Li Li Li Li Li Li Li Li Li Li Li Li Li Li Li Li Li Li Li Li Li Li Li Li Li Li Li Li Li Li Li Li Li Li Li", "substrate_atoms": 42, "positions_from_the_learned_potential_A": [[0.01, 2.67, 7.06], [-2.67, 6.67, 7.78], [2.68, 4.02, 7.78], [-5.34, 5.34, 8.72], [1.34, 2.67, 9.65], [-1.33, 8.02, 9.65], [-2.67, 5.34, 10.58], [0.0, 4.01, 11.53], [0.0, 1.33, 11.53], [2.67, 2.67, 12.48], [-1.34, 5.34, 13.43], [-4.01, 5.34, 13.43], [-0.0, 2.67, 14.39], [-2.67, 6.68, 15.32], [2.67, 4.01, 15.32], [5.34, 5.35, 16.26], [1.34, 2.68, 17.21], [-1.34, 8.02, 17.21], [-2.68, 5.34, 18.12], [0.0, 4.09, 19.02], [-0.0, 1.25, 19.05], [0.01, 8.02, 7.06], [2.68, 6.67, 7.78], [-2.66, 4.02, 7.78], [0.01, 5.34, 8.72], [1.34, 8.02, 9.65], [-1.33, 2.67, 9.65], [2.67, 5.34, 10.58], [0.0, 9.36, 11.53], [0.0, 6.68, 11.53], [-2.67, 2.67, 12.48], [4.01, 5.34, 13.43], [1.34, 5.34, 13.43], [-0.0, 8.02, 14.38], [2.67, 6.68, 15.33], [-2.67, 4.0, 15.32], [-0.0, 5.34, 16.26], [1.34, 8.02, 17.23], [-1.35, 2.67, 17.24], [2.68, 5.34, 18.13], [-0.01, 9.45, 19.03], [-0.01, 6.58, 19.01], [0.66, 1.36, 31.34], [-3.62, 4.57, 29.4], [0.65, 1.36, 27.6], [-3.62, 4.56, 25.83], [0.69, 1.2, 23.94], [-2.76, 3.99, 23.25], [-4.01, 5.39, 21.13], [-1.48, 5.64, 31.34], [-0.41, 3.5, 29.4], [-1.48, 5.63, 27.6], [-0.41, 3.49, 25.83], [-1.0, 5.98, 23.84], [-0.25, 2.78, 21.61], [-1.38, 5.38, 21.02], [-0.41, 8.84, 31.34], [0.66, 6.7, 29.4], [-0.41, 8.84, 27.6], [0.66, 6.7, 25.83], [-0.53, 9.12, 23.97], [1.36, 5.22, 21.1], [0.36, 7.88, 21.54], [2.79, 7.77, 31.34], [3.86, 5.64, 29.4], [2.79, 7.77, 27.6], [3.86, 5.63, 25.83], [2.79, 6.72, 23.47], [4.03, 5.2, 21.23], [-2.66, 2.67, 19.8], [1.72, 4.57, 31.34], [-2.55, 7.77, 29.4], [1.72, 4.56, 27.6], [-2.55, 7.77, 25.83], [1.5, 4.32, 23.97], [-2.58, 7.81, 22.27], [2.66, 2.68, 19.66]], "relaxed_positions_A": [[0.01, 2.67, 7.06], [-2.67, 6.67, 7.78], [2.68, 4.02, 7.78], [-5.34, 5.34, 8.72], [1.34, 2.67, 9.65], [-1.33, 8.02, 9.65], [-2.67, 5.34, 10.58], [0.0, 4.01, 11.53], [0.0, 1.33, 11.53], [2.67, 2.67, 12.48], [-1.34, 5.34, 13.43], [-4.01, 5.34, 13.43], [-0.0, 2.67, 14.38], [-2.67, 6.68, 15.32], [2.67, 4.01, 15.32], [5.34, 5.34, 16.27], [1.34, 2.67, 17.21], [-1.34, 8.02, 17.22], [-2.68, 5.34, 18.12], [0.04, 4.06, 19.05], [0.01, 1.26, 19.06], [0.01, 8.02, 7.06], [2.68, 6.67, 7.78], [-2.66, 4.02, 7.78], [0.01, 5.34, 8.72], [1.34, 8.02, 9.65], [-1.33, 2.67, 9.65], [2.67, 5.34, 10.58], [0.0, 9.36, 11.53], [0.0, 6.68, 11.53], [-2.67, 2.67, 12.48], [4.01, 5.34, 13.43], [1.34, 5.34, 13.43], [0.0, 8.02, 14.38], [2.67, 6.68, 15.33], [-2.67, 4.01, 15.32], [-0.0, 5.34, 16.26], [1.34, 8.01, 17.24], [-1.34, 2.67, 17.24], [2.67, 5.35, 18.13], [-0.01, 9.42, 19.07], [-0.03, 6.61, 19.04], [0.67, 1.38, 31.52], [-3.61, 4.59, 29.58], [0.67, 1.38, 27.79], [-3.61, 4.58, 26.01], [0.76, 1.22, 24.08], [-2.77, 4.02, 23.4], [-4.01, 5.43, 21.22], [-1.47, 5.65, 31.52], [-0.4, 3.52, 29.58], [-1.47, 5.65, 27.79], [-0.4, 3.51, 26.01], [-1.01, 6.05, 23.95], [-0.29, 2.76, 21.76], [-1.4, 5.38, 21.11], [-0.4, 8.86, 31.52], [0.67, 6.72, 29.58], [-0.4, 8.86, 27.79], [0.67, 6.72, 26.01], [-0.54, 9.15, 24.1], [1.37, 5.25, 21.22], [0.41, 7.9, 21.69], [2.8, 7.79, 31.52], [3.87, 5.65, 29.58], [2.8, 7.79, 27.79], [3.87, 5.65, 26.01], [2.81, 6.72, 23.66], [4.01, 5.24, 21.29], [-2.66, 2.67, 19.85], [1.74, 4.59, 31.52], [-2.54, 7.79, 29.58], [1.73, 4.58, 27.79], [-2.54, 7.79, 26.01], [1.48, 4.31, 24.11], [-2.56, 7.9, 22.19], [2.67, 2.67, 19.67]], "largest_force_eV_per_A": 0.079}, "notes_on_the_results": {"warnings": ["The joined cell has rearranged, moving an atom of Li in Li by 2.3 Å, and another search could end elsewhere."]}, "run_times": ["structure search with the learned potential PET-MAD and D3 (77 atoms): 129 s on 16 vCPUs (AMD EPYC).", "r²SCAN+rVV10 relaxation of a slab in our DFT code, 4 runs (42 to 77 atoms): 44 to 153 s each on 16 vCPUs (AMD EPYC).", "r²SCAN+rVV10 single point of a slab in our DFT code, 4 runs (42 to 77 atoms): 51 to 116 s each on 16 vCPUs (AMD EPYC).", "r²SCAN+rVV10 relaxation of a slab in our DFT code (35 atoms): 42 s on 16 vCPUs (AMD EPYC).", "r²SCAN+rVV10 single point of a slab in our DFT code (35 atoms): 41 s on 16 vCPUs (AMD EPYC)."]}